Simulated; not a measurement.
{"formula": "Ta2Co2Pd", "space_group": "P4/mbm", "property": "plasma frequency and Fermi velocity", "method": {"name": "r²SCAN", "program": "The DFT code and BoltzTraP2 26.3.1", "known_error": "In our tests on 28 metals, its plasma frequencies missed the measured ones by 13% in the median and were mostly too high, most of all in the magnets Fe and FeSn, at 1.7 and 2.6 times the measured."}, "notes": ["BoltzTraP2 interpolated the bands from 1668 irreducible k-points. The sums over the Fermi surface are at 300 K, without spin–orbit coupling. The plasma frequency is Drude's, unscreened. All electrons are taken to have one mean free path λ, which isn't calculated. Correlations that make electrons heavier are left out.", "These are the figures of the magnetic order that is given, and can change much with that order.", "The remaining notes are on the crystal's structure and ground state.", "r²SCAN puts the magnetic metals Cr, Fe and Co too low in energy beside many of their compounds, so one that has been made can seem unstable, most of all where that element is among its competing phases.", "r²SCAN can give a metal moments that are too large, or that the real one lacks, and can choose the wrong order."], "structure": {"cell": {"a": 6.896, "c": 2.976}, "sites": [["Ta", "4g", 0.169, 0.669, 0], ["Co", "4h", 0.3698, 0.8698, 0.5], ["Pd", "2b", 0, 0, 0.5]], "relaxed_in": "r²SCAN", "starting_structure": "a calculated one from the Alexandria database"}, "values": {"plasma_frequency_eV": 2.86, "rms_fermi_velocity_1e5_m_per_s": 3.29, "resistivity_times_mean_free_path_1e-16_ohm_m2": 21.3, "lowest_plasma_frequency_eV": 2.28, "highest_plasma_frequency_eV": 3.76, "resistivity_times_mean_free_path_along_best_axis_1e-16_ohm_m2": 13.8, "resistivity_times_mean_free_path_along_worst_axis_1e-16_ohm_m2": 29.3}, "ground_state": {"method": "r²SCAN", "program": "dft", "energy_above_hull_meV_per_atom": 57, "magnetic_order": "antiferromagnetic"}, "notes_on_the_results": {"notes": ["The plasma frequency is 2.28 eV in the ab plane and 3.76 along c, with a root mean square of 2.86. On their own k-mesh, these sums have 0.41 states per eV and atom at the Fermi level.", "The resistivity times λ is 29.3 × 10⁻¹⁶ Ω m² in the ab plane and 13.8 along c, with a harmonic mean of 21.3."]}, "run_times": {"this_property": ["r²SCAN single point with band energies, 11 runs (10 atoms, 600 k-points, spin-polarised): from 20 s (bands at 99 k-points) to 34 s (bands at 320 k-points) on 16 vCPUs (AMD EPYC), summing to 5.3 min.", "BoltzTraP2, band interpolation and Boltzmann transport, 4 runs (10 atoms): from 5 s (14 bands, 99 irreducible k-points) to 16 s (16 bands, 1,668 irreducible k-points) on 4 vCPUs (AMD EPYC), summing to 33 s.", "Together these used 88 vCPU-minutes."]}}